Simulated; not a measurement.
{"material": "amorphous In₈₁Ga₁₉ oxide", "nominal_atomic_percent": {"Ga": 7.6, "In": 32.4, "O": 60.0}, "how_its_cells_were_made": "The learned potential PET-MAD-S 1.6 cooled 6 melts of about 100 atoms (starting temperature 3300 to 4000 K) at 73 to 220 K/ps, with its pressure corrected to DFT's, to 45% of their starting temperature, and then to 300 K in a few ps. VASP, in r²SCAN+rVV10 without spin, then relaxed each glass's atoms and volume at 0 K. Springs kept the hot anions from pairing. So fast a quench leaves more disorder than a real glass has, and the composition may really crystallise or unmix.", "cell": "Number 4 of 6. One cell's values scatter about the glass's.", "atoms_in_the_cell": {"Ga": 7, "In": 33, "O": 60}, "structure": {"method": "A learned potential's quench, last relaxed in r²SCAN+rVV10 by our DFT code.", "cubic_cell_side_angstrom": 10.949, "positions_angstrom": {"Ga": [[2.34, 10.02, 10.09], [8.88, 7.94, 6.58], [2.28, 1.42, 1.64], [9.71, 2.19, 9.05], [0.51, 2.38, 4.37], [6.53, 5.54, 10.04], [6.71, 10.83, 5.78]], "In": [[0.84, 10.64, 7.38], [7.7, 2.32, 4.13], [6.2, 2.91, 7.68], [2.91, 8.23, 2.2], [8.18, 8.49, 2.84], [8.21, 0.42, 0.72], [3.88, 5.58, 8.46], [3.67, 4.4, 1.09], [5.22, 8.46, 4.08], [0.19, 7.54, 4.88], [6.23, 5.52, 5.75], [2.56, 5.47, 3.95], [4.04, 10.92, 7.08], [5.51, 0.41, 2.57], [8.85, 5.26, 7.91], [6.03, 8.24, 7.74], [2.98, 7.7, 6.37], [1.11, 4.33, 6.82], [2.26, 10.71, 4.34], [9.07, 3.36, 1.46], [5.68, 0.45, 9.62], [9.05, 7.47, 10.78], [10.94, 9.79, 1.48], [0.73, 4.69, 10.1], [2.73, 2.52, 9.27], [5.43, 8.5, 0.28], [0.26, 6.2, 1.69], [4.14, 2.7, 4.5], [0.51, 7.53, 8.58], [9.47, 4.77, 4.47], [6.29, 5.81, 2.35], [8.95, 10.04, 8.79], [9.75, 10.64, 4.56]], "O": [[2.6, 0.45, 8.73], [2.85, 4.96, 10.18], [0.19, 5.82, 3.69], [1.59, 10.88, 0.67], [6.02, 10.53, 0.65], [7.36, 1.85, 2.04], [4.78, 6.76, 6.79], [10.65, 3.42, 5.73], [2.45, 2.75, 0.42], [0.45, 0.56, 5.4], [10.1, 0.63, 8.12], [2.44, 9.68, 6.3], [4.84, 2.27, 9.34], [2.89, 3.88, 7.67], [0.85, 9.48, 9.2], [3.22, 1.16, 5.59], [2.35, 6.14, 1.92], [1.16, 1.15, 3.05], [9.46, 2.0, 10.91], [4.44, 4.6, 3.13], [5.98, 0.87, 7.25], [8.28, 0.76, 5.41], [3.92, 1.78, 2.45], [8.22, 4.92, 2.58], [7.34, 7.61, 1.11], [7.69, 0.53, 9.59], [9.22, 8.59, 4.68], [3.32, 8.87, 0.19], [4.92, 7.54, 2.07], [3.86, 9.97, 3.15], [4.84, 9.7, 8.77], [0.53, 2.93, 8.95], [1.67, 6.15, 5.81], [9.29, 10.52, 2.52], [2.56, 7.22, 8.34], [6.75, 9.83, 3.57], [8.36, 5.57, 10.03], [5.67, 4.9, 0.58], [5.14, 3.78, 6.01], [10.84, 8.67, 6.69], [5.86, 1.32, 4.47], [9.27, 7.94, 8.67], [9.67, 6.27, 6.01], [1.12, 9.02, 3.3], [2.1, 3.49, 4.43], [7.75, 9.45, 7.05], [3.36, 7.46, 4.3], [0.19, 6.8, 10.6], [10.94, 5.47, 8.25], [9.36, 9.69, 10.89], [7.44, 6.7, 7.1], [6.66, 6.87, 4.15], [5.85, 4.79, 8.52], [9.76, 2.73, 3.43], [5.83, 7.24, 9.64], [8.36, 3.24, 8.23], [9.98, 7.87, 1.84], [10.86, 4.31, 1.0], [5.33, 9.49, 5.96], [7.72, 4.05, 5.33]]}}, "density": {"method": "The volume that VASP's r²SCAN+rVV10 gave after the learned potential's quench.", "known_error": "It was 4% from the measured density (root mean square) in 45 oxide glasses and dense films.", "g_per_cm3": 6.62}, "thermal_conductivity": {"method": "Calculated by the harmonic theory of Allen and Feldman, in r²SCAN+rVV10 without spin, by our plane-wave PAW DFT code. That relaxed the cell's atoms again at its volume, to 0.003 eV/Å, and found its force constants by perturbation theory, at 500 eV and Γ. They were interpolated to 4×4×4 wavevectors, with the long-ranged forces of the Born charges. A mode's diffusivity sums its couplings to the others by the heat flux, and we gave that sum's delta function a Gaussian's standard deviation of 1 meV, which is four spacings of the lower half of the modes. The modes have Bose–Einstein statistics, and the structure is frozen at every temperature. Anharmonicity, the long free paths of sound waves, any electrons' heat and a film's interfaces are left out.", "known_error": "It usually reads low, and it failed its check on films. For about 55 bulk oxide glasses at room temperature, it gave a median 0.8 of the measured value, and 0.65 to 1.1 for eight in ten. About a quarter of those were measured as diffusivities, which we multiplied by our own heat capacities. For 19 oxide and nitride films the median was 0.8 too, but that range was 0.5 to 1.6, and it predicted the changes between one laboratory's films no better than assuming none. In–Zn and In–Ga–Zn oxides read 0.45 to 0.75, and no oxide of Hf or Zr could be checked. Other temperatures are nearly unchecked, and the cold values can be much lower still, as Si₃N₄'s was at 100 K.", "at_300_k_w_per_m_k": 0.786, "along_x_y_and_z_at_300_k_w_per_m_k": [0.777, 0.771, 0.811], "by_temperature_w_per_m_k": {"100 K": 0.442, "150 K": 0.579, "200 K": 0.675, "250 K": 0.741, "300 K": 0.786, "400 K": 0.841, "500 K": 0.87, "600 K": 0.887}}, "dielectric_response": {"method": "Perturbation theory in r²SCAN+rVV10 by our DFT code, on a shifted 2×2×2 mesh, with the ions' part from the harmonic modes at Γ. One soft mode can dominate that part in a cell.", "known_error": "These weren't themselves checked against measurements. In 356 oxide cells both constants were a median 2% above those of a method in VASP, whose static constant erred by about 25% against measured oxides. That one was 1.6 to 1.8 times too high for five of nine films with much La or Zr, and only 0.4 to 0.6 of the four highest measured constants, those of Nb₂O₅, SrTa₂O₆, LaLuO₃ and a bismuth borate.", "electronic_dielectric_constant": 4.43, "static_dielectric_constant": 15.6, "mean_born_charges_e": {"Ga": 3.08, "In": 3.23, "O": -2.13}}, "notes_on_the_results": {"remarks": ["1 of the 6 melts showed Bragg peaks at first, and ended amorphous only when cooled again, faster."]}, "run_times": ["r²SCAN+rVV10 relaxation, perturbation theory with a field and Allen–Feldman sums in our DFT code (100 atoms): 743 s on 16 vCPUs (AMD EPYC)."]}